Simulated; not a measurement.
{"formula": "CaZn", "space_group": "Cmcm", "property": "optical response and colour of a metal", "method": {"name": "r²SCAN", "program": "dft", "known_error": "In our tests on 21 metals, its reflectance near 633 nm missed the measured one by 4 percentage points in the median, but by 19 to 28 in copper, TiN and AuAl₂, and in an earlier test by 38 in VN."}, "notes": ["The spectrum is that of independent particles, without local fields or spin–orbit coupling. The free electrons' damping isn't calculated, but taken as 0.1 eV. The transitions between bands are smeared by 0.1 eV, and their lifetimes, which would smooth peaks and dips, are left out.", "A reflectance is a flat surface's at normal incidence, and the colour is that of its mirror reflection in daylight. They and ε are means over polarisations. The film is free-standing and has that mean ε, and the sunlight is AM1.5G. The sphere is far smaller than the wavelength, and a value for a range is a mean over photon energy.", "The lowest plasmon is taken as the first energy at which ε₁ rises through zero with an ε₂ under 2, or under 5 if that zero is sharp. The strongest peak of energy loss can lie far higher. Over 8 eV ε₁ often grazes zero, so the plasmon can be many eV wide, and another zero could have counted. Its energy hasn't been tested against measurement."], "values": {"unscreened_plasma_energy_of_free_electrons_eV": 5.13, "least_unscreened_plasma_energy_over_polarisations_eV": 3.72, "polarisation_of_plasmon_and_onset": "along c", "lowest_plasmon_eV": 10.63, "interband_onset_eV": null, "reflectance_percent": {"450 nm": 65, "550 nm": 71, "633 nm": 76, "650 nm": 76}, "permittivity_at_633_nm": {"ε1": -11, "ε2": 7.4}, "interband_ε2": {"0.5 eV": 58, "0.75 eV": 43, "1 eV": 23, "1.25 eV": 21, "1.5 eV": 13, "2 eV": 6.8, "3 eV": 3.1, "5 eV": 3.4}, "plasmonic_quality_−ε1/ε2_at_633_nm": 1.5, "colour_CIELAB": {"L*": 88, "a*": 0, "b*": 5, "C*": 5}, "sunlight_absorbed_by_an_opaque_piece_percent": 25, "daylight_through_a_10_nm_film_percent": 48, "width_of_hyperbolic_range_eV": 0.0, "absorption_of_a_small_sphere_in_water_um2_per_um3": {"400 to 700 nm": 46, "700 to 1350 nm": 3.8}, "mean_interband_ε2_from_800_to_2500_nm": 29}, "structure": {"cell": {"a": 4.216, "b": 11.246, "c": 4.41}, "sites": [["Ca", "4c", 0, 0.1453, 0.25], ["Zn", "4c", 0, 0.4392, 0.25]], "relaxed_in": "r²SCAN", "starting_structure": "a calculated one from the Materials Project"}, "ground_state": {"method": "r²SCAN", "program": "dft", "energy_above_hull_meV_per_atom": 0, "magnetic_order": "none"}, "notes_on_the_results": {"notes": ["The free electrons' plasma energy is 5.13 eV (5.1 along a, 3.7 along b and 6.3 along c). The plasmon is given for light polarised along c, where the crystal conducts best. That polarisation's ε₁ first rises through zero at 3.92 eV, but with an ε₂ of 2.3 that is too damped to count as a plasmon. With such a loss a zero counts only if its width is under a fifth of its energy, and this one's is 1.01 eV. The lowest zero that is sharp, or has little loss, is the plasmon at 10.63 eV. By axis, the lowest plasmons are: 4.03 eV along a, none under 8 eV (a zero at 4.56 eV is too damped) along b and none under 8 eV (a zero at 3.92 eV is too damped) along c.", "Up to 8 eV, the mean ε₂ of the transitions between bands has a local peak of 4.2 at 5.5 eV. For light polarised along c, the ε₂ of the transitions between bands is already over 1 at 0.3 eV, the lowest energy that is looked at, so no onset is given. A clear window, in which it stays under 1 just above the plasmon, is looked for only where the plasmon lies under 5 eV.", "At 633 nm, depending on the polarisation, it reflects 74% along a, 72% along b and 81% along c, a contrast of 9 points.", "Between 0.5 and 5 eV, a small sphere of it in water absorbs with its most prominent peak at 3.32 eV, where its cross-section for each volume is 104 μm² per μm³ and ε is −2.4 + 2.2i for the polarisation that absorbs most. The sphere's plasmon needs ε₁ near −3.5 and a small ε₂.", "From 3.92 eV to 5.52 eV, ε₁ is negative for one polarisation and positive for another, and that is the widest of several such stretches. But to count as hyperbolic it has to be larger in size than ε₂ in both, and no such range is 0.05 eV wide. Within that stretch it comes nearest at 4.27 eV, where ε is 1.1 + 2.1i along a, −1.0 + 2.0i along b and 0.90 + 3.6i along c."]}, "run_times": {"this_property": ["r²SCAN single point with independent-particle optics (4 atoms, 560 k-points, 40 empty bands): 6.2 min on 4 vCPUs (AMD EPYC)."]}}